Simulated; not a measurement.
{"formula": "Rb4ZnBi2", "space_group": "R-3m", "property": "relaxed structure and formation energy", "method": {"name": "r²SCAN+rVV10", "program": "dft"}, "notes": ["A learned potential took the relaxation's first steps, and DFT finished it. No distortion of lower symmetry was looked for, except any that an order of spins or orbitals brings, so the crystal may be unstable against one.", "The values with spin–orbit coupling rest on a further run, with no atom moved. All the others leave it out.", "The hull is built from a list of measured and predicted phases of these elements, in the same method. Most of those were relaxed by a learned potential and then loosely by DFT, which in a few left the potential's cell as it was.", "Without spin–orbit coupling, which lowers free atoms of Tl, Pb, Bi and Po, the cohesive energy is too high.", "A label such as Rb1 counts that element's sites, in the structure's order.", "The formation energy is relative to bcc Rb, hcp Zn and rhombohedral Bi.", "Its two gaps alone don't show whether spin–orbit coupling has inverted the bands.", "Without spin–orbit coupling, the gap in r²SCAN+rVV10 of a compound of Pb, Bi or Po can be far wider than the real one, as it is in PbTe and Bi₂Te₃.", "With spin–orbit coupling a gap in r²SCAN+rVV10 is usually too narrow, unless the bands are inverted, so it needn't be nearer the real one than the gap without."], "structure": {"cell": {"a": 6.265, "c": 29.909}, "sites": [["Rb", "6c", 0, 0, 0.2085], ["Rb", "6c", 0, 0, 0.3745], ["Zn", "3a", 0, 0, 0], ["Bi", "6c", 0, 0, 0.0851]], "relaxed_in": "r²SCAN+rVV10", "before_relaxation": {"source": "a calculated one from the Open Quantum Materials Database", "space_group": "R-3m", "cell": {"a": 6.367, "c": 30.285}, "sites": [["Rb", "6c", 0, 0, 0.2094], ["Rb", "6c", 0, 0, 0.3782], ["Zn", "3a", 0, 0, 0], ["Bi", "6c", 0, 0, 0.0852]]}}, "values": {"formation_energy_eV_per_atom": -0.46, "energy_above_hull_meV_per_atom": 10, "cohesive_energy_eV_per_atom": 1.9, "band_gap_eV": 0.74, "gap_is_direct": false, "least_direct_gap_eV": 0.8, "density_g_per_cm3": 4.04, "volume_Å3_per_atom": 48.41, "magnetic_order": "none", "formation_energy_with_spin_orbit_eV_per_atom": -0.453, "band_gap_with_spin_orbit_eV": 0.37, "least_direct_gap_with_spin_orbit_eV": 0.37, "dimensions_of_bonding": 3, "is_polar": false, "nearest_neighbours_Å": {"Zn–Bi": 2.54, "Rb–Bi": 3.69, "Rb–Zn": 3.82}, "neighbours": {"Rb1": "4 Bi (1 at 3.69 and 3 at 3.81 Å) and 7 Rb (6 at 4.40 and 1 at 4.97 Å)", "Rb2": "3 Zn at 3.82 Å, 3 Bi at 3.85 Å and 7 Rb (3 at 4.38, 3 at 4.40 and 1 at 4.97 Å)", "Zn": "2 Bi at 2.54 Å (180° apart) and 6 Rb at 3.82 Å", "Bi": "1 Zn at 2.54 Å and 7 Rb (1 at 3.69, 3 at 3.81 and 3 at 3.85 Å)"}, "lowest_mixture_of_other_formulas": [{"formula": "Rb3Bi", "space_group": "Fm-3m", "share_of_atoms": 0.571, "formation_energy_eV_per_atom": -0.48, "structure_is_from": "the Materials Project"}, {"formula": "RbZnBi", "space_group": "P6_3/mmc", "share_of_atoms": 0.429, "formation_energy_eV_per_atom": -0.362, "structure_is_from": "Alexandria"}], "energy_above_that_mixture_meV_per_atom": -30}, "notes_on_the_results": {"notes": ["The crystal lies 10 meV per atom above another structure of this formula, one built by analogy with a form of K₄ZnBi₂, in space group C222_1. That structure has a formation energy of −0.470 eV per atom and 44.3 Å³ per atom, and is listed with 14 atoms in its primitive cell. On its own mesh of k-points, that structure's gap is 0.8 eV in r²SCAN+rVV10 (a full calculation, which looks between those k-points, may find it up to 1 eV narrower, or closed).", "The relaxed crystal is itself among the listed phases, one from OQMD.", "No moments survive from a start with parallel spins.", "The band gap is indirect, from the zone-boundary point k = (0.5, 0, 0.5) to Γ. The least direct gap lies at Γ. Here k is in the reciprocal axes of the conventional cell."], "on_the_method": {"known_error": "On compounds with a large volume per atom in our tests, it missed measured formation enthalpies by 0.06 eV per atom and volumes by 1.7% on average. Its competing phases and elements may have used any of our builds. Put on one zero, their energies agreed within 0.13 meV per atom in nine of ten, but about one magnetic run in fifty ended in another state."}}, "run_times": {"relaxation_and_ground_state": ["The learned potential PET-MAD, first guess at the structure, which DFT may not use (7 atoms): 15 s on 4 vCPUs (AMD EPYC).", "r²SCAN+rVV10 single point, 3 runs (7 atoms): from 9 s (32 k-points) to 20 s (200 k-points) on 4 vCPUs (Intel Xeon), summing to 42 s.", "r²SCAN+rVV10 relaxation (7 atoms, 64 k-points, 6 steps): 31 s on 4 vCPUs (Intel Xeon).", "r²SCAN+rVV10 relaxation (7 atoms, 108 k-points, 2 steps): 7 s on 16 vCPUs (AMD EPYC).", "r²SCAN+rVV10 single point with band energies (7 atoms, 108 k-points, bands at 49 k-points): 8 s on 16 vCPUs (AMD EPYC).", "r²SCAN+rVV10 single point with band energies (7 atoms, 108 k-points, bands at 9 k-points): 16 s on 4 vCPUs (Intel Xeon).", "r²SCAN+rVV10+SOC single point with band energies, 2 runs (7 atoms, 32 k-points): 8 s (bands at 10 k-points) and 8 s (with a search for the band edges over many further k-points) on 16 vCPUs (AMD EPYC).", "Together these used 15 vCPU-minutes."]}}